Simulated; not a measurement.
{"formula": "La3Rh2Ga3", "space_group": "P-62m", "property": "relaxed structure and formation energy", "method": {"name": "r²SCAN", "program": "dft", "known_error": "On alloys and other crystals with few anions or none in our tests, it missed measured formation enthalpies by 0.05 eV per atom and volumes by 1.5% on average. Its competing phases and elements may have used any of our builds. Put on one zero, their energies agreed within 0.13 meV per atom in nine of ten, but about one magnetic run in fifty ended in another state."}, "notes": ["The hull is built from a list of measured and predicted phases of these elements, in the same method. Most of those were relaxed by a learned potential and then loosely by DFT, which in a few left the potential's cell as it was.", "In our tests the cohesive energies of 22 transition metals missed by 0.4 eV per atom on average, and a compound carries its elements' errors in proportion.", "The states at the Fermi level are averaged over about 0.1 eV.", "The formation energy is relative to double hcp La, fcc Rh and α-Ga.", "Our list of phases has no other structure of this formula, so none was compared."], "caution": "Some of these results are doubtful; see the notes after them.", "structure": {"cell": {"a": 7.468, "c": 4.106}, "sites": [["La", "3f", 0.3582, 0, 0], ["Rh", "2d", "1/3", "2/3", 0.5], ["Ga", "3g", 0.6811, 0, 0.5]], "relaxed_in": "r²SCAN", "before_relaxation": {"source": "a guess, made by putting other elements into a known structure and scaling its cell", "space_group": "P-62m", "cell": {"a": 7.585, "c": 3.724}, "sites": [["La", "3f", 0.4195, 0, 0], ["Rh", "2d", "1/3", "2/3", 0.5], ["Ga", "3g", 0.7636, 0, 0.5]]}}, "values": {"formation_energy_eV_per_atom": -0.705, "energy_above_hull_meV_per_atom": 139, "cohesive_energy_eV_per_atom": 4.6, "band_gap_eV": 0.0, "states_at_fermi_level_per_eV_per_atom": 0.82, "unenhanced_sommerfeld_coefficient_mJ_per_K2_per_mol_of_atoms": 1.93, "density_g_per_cm3": 6.96, "volume_Å3_per_atom": 24.79, "magnetic_order": "none", "dimensions_of_bonding": 3, "is_polar": false, "nearest_neighbours_Å": {"Rh–Ga": 2.54, "La–Rh": 3.16}, "neighbours": {"La": "4 Rh at 3.16 Å and 6 Ga (2 at 3.17 and 4 at 3.27 Å)", "Rh": "3 Ga at 2.54 Å and 6 La at 3.16 Å", "Ga": "2 Rh at 2.54 Å (116° apart) and 6 La (2 at 3.17 and 4 at 3.27 Å)"}, "lowest_mixture_of_other_formulas": [{"formula": "La3Rh2Ga2", "space_group": "Pbcm", "share_of_atoms": 0.438, "formation_energy_eV_per_atom": -0.822, "structure_is_from": "the Materials Project"}, {"formula": "LaRhGa", "space_group": "Pnma", "share_of_atoms": 0.375, "formation_energy_eV_per_atom": -0.883, "structure_is_by_analogy": true}, {"formula": "LaGa2", "space_group": "P6/mmm", "share_of_atoms": 0.188, "formation_energy_eV_per_atom": -0.819, "structure_is_from": "the Materials Project"}], "energy_above_that_mixture_meV_per_atom": 139}, "notes_on_the_results": {"notes": ["DFT reaches this structure both by itself and after a learned potential has taken the relaxation's first steps. No distortion of lower symmetry was looked for, except any that an order of spins or orbitals brings, so the crystal may be unstable against one.", "The crystal's relaxation moved far from the starting structure.", "No lower state came from starting with parallel or opposed spins."]}, "run_times": {"relaxation_and_ground_state": ["The learned potential PET-MAD, first guess at the structure, which DFT may not use (8 atoms): 12 s on 4 vCPUs (Intel Xeon).", "r²SCAN single point, 12 runs: from 12 s (8 atoms, 225 k-points, light settings) to 72 s (16 atoms, 5×5×5 k-mesh, spin-polarised, light settings) on 4 vCPUs (Intel Xeon), summing to 5.9 min.", "r²SCAN single point, 3 runs (16 atoms, spin-polarised, light settings): from 42 s (162 k-points) to 49 s (180 k-points) on 16 vCPUs (Intel Xeon), summing to 2.3 min.", "r²SCAN relaxation, 5 runs (8 atoms): from 15 s (112 k-points, 2 steps) to 56 s (243 k-points, 9 steps) on 4 vCPUs (Intel Xeon), summing to 2.9 min.", "r²SCAN single point with band energies (8 atoms, 270 k-points, bands at 120 k-points): 60 s on 4 vCPUs (Intel Xeon).", "Together these used 77 vCPU-minutes."]}}